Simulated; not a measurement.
{"step": "RhO(MeCp)* → RhO* + (MeCp)*", "abbreviations": {"MeCp": "methylcyclopentadienyl, C6H7"}, "face": "Rh(100)", "about": "Part of a network of reactions for the thermal atomic layer deposition of Rh on itself. The slab was cut from the crystal at rev-vdW-DF2's lattice (a = 3.811 Å), and is 7.6 Å thick, with its lowest 60% of atoms held. In rev-vdW-DF2 its surface energy is 14% above that of the lowest face that was tried, (111). In rev-vdW-DF2's tests of this slab with Cl, CO and an adatom, a finer k-mesh than the energies' moved an energy of adsorption by up to 0.01 eV (0.6%), a wider cell (where the site was the same) by 0.007 eV (0.4%), and more held layers by 0.02 eV (1.1%), where the percentages are of those energies' mean size.", "method": "Plane-wave PAW DFT in our DFT code. rev-vdW-DF2 made the structures and vibrations, from starts that learned potentials proposed, and r²SCAN+rVV10, optB88-vdW and RPBE are single points on those structures. optB88-vdW is close kin to rev-vdW-DF2, so their agreement shows little, and RPBE has no dispersion, so it binds large fragments too weakly. A star marks what is adsorbed. Each fragment is alone in its cell on a clean face, where a film that grows is crowded and rough. Energies are electronic, with no zero-point energy unless they say so. The slab is Rh80, with its lowest 48 atoms held, in a cell of 1.16 nm² by 25 Å, with a dipole correction. Its k-mesh is 2×2 shifted for structures and 3×3 for energies, which are extrapolated from a Gaussian smearing of 0.2 eV. Each energy had a search for lower electronic states. rev-vdW-DF2's also tested for a magnet, and the other methods have spin only where it found one. Wavenumbers are with the slab held still, so by the reduced mass the stretch of a bond to one of its atoms is too low, by up to about half where that atom is much the lighter. Reactants and products are each at their lowest found, and apart, from runs that aren't among those timed here. Atoms count as bonded within 1.22 times the sum of their covalent radii plus 0.1 Å, and hollows of different stacking aren't told apart.", "search": "The learned potential PET-MAD began 32 scans, and refined the lowest, which it also tried at 24 other places. Another learned potential climbed from 32 copies of the lowest tops. DFT tried 2 of the lowest paths, and a lower one may exist. Moves between sites and conformers are taken to be faster than the step. One calculator jumped between all these structures, which is the likely cause of any warning on its trajectory's energy.", "known_errors": ["Against 15 barriers of small molecules on Ru, Rh, Ir and NiAl, derived from measurements (three are those of functionals that match molecular beams, one of them RPBE), the mean absolute error was 0.41 eV (46% of the mean size) in rev-vdW-DF2, 0.50 (55%) in r²SCAN+rVV10, 0.35 (39%) in optB88-vdW and 0.16 (18%) in RPBE. On average rev-vdW-DF2 put the 7 from the gas 0.56 eV (77%) too low, the 5 splittings on the surface 0.29 eV (31%) too low and the 3 recombinations 0.28 eV (22%) too high. In rev-vdW-DF2, 29 differences between them of over 0.2 eV (0.87 on average) were 58% off, and 86% had the right sign. So rev-vdW-DF2 missed our pass mark (0.2 eV and 25%, with differences under 50% off and 85% right in sign). RPBE met it. Trends between faces are barely tested. No measured case had a halogen, a precursor or a large ligand, or was on Mo or a silicide.", "In all 26 whole reactions that were checked against tabulated enthalpies (of metal halides, carbonyls and RuO₄), all four methods put the way from the gaseous precursor to the film too far uphill, by a mean 1.6 to 1.9 eV a molecule (47% to 57% of the mean size). Their spread doesn't show this error, and how it's shared among the steps is unknown.", "A random 162 steps were searched again on PET-MAD alone, about three times as hard and from another seed. In rev-vdW-DF2 its top was over 0.1 eV lower (about 14% of a typical barrier) in 24, and that much higher in 11. Only 10 of the lower ones were converged saddles that lead to the products, and those were at most 0.5 eV lower.", "As a test of the program alone, VASP made r²SCAN+rVV10 single points on the same structures for 1099 steps of smaller fragments without spin. Its barriers differed from our DFT code's by a mean 0.004 eV (0.6% of their mean size), and by at most 0.03."], "outcome": "The top is a saddle that was converged on DFT's forces, with a negative curvature along its mode. DFT relaxations from its two sides gave the structures before and after it. Those could stop at 0.05 eV/Å, so either may be a shelf and no true minimum.", "top_above_the_reactants_eV": {"rev-vdW-DF2": 0.62, "r²SCAN+rVV10": 0.56, "optB88-vdW": 0.59, "RPBE": 0.69, "range": "0.13 eV, 21% of their mean size (0.06 eV without RPBE)"}, "reaction_energy_eV": {"rev-vdW-DF2": -0.25, "r²SCAN+rVV10": -0.34, "optB88-vdW": -0.26, "RPBE": -0.23, "range": "0.11 eV, 41% of their mean size (0.09 eV without RPBE)", "signs": "agree"}, "rates": {"about": "By transition-state theory, at kT/h over the highest in free energy of the top and the two sides, with no tunnelling, diffusion or count of equivalent paths. Where two fragments meet, a constant is per site, and is to be multiplied by both coverages. The adsorbate's atoms vibrate harmonically on a rigid slab, with imaginary modes and those under 50 cm⁻¹ raised to that, which understates the entropy of what is loosely bound.", "°C": [200, 300, 400], "forward": {"rev-vdW-DF2_zero_point_change_to_the_top_eV": -0.02, "rev-vdW-DF2_prefactor_over_the_top_at_300_°C_per_s": "1.8e+12", "log10_rate_constant_per_s": {"rev-vdW-DF2": [5.8, 6.9, 7.8], "r²SCAN+rVV10": [6.4, 7.5, 8.2], "optB88-vdW": [6.1, 7.2, 8.0], "RPBE": [5.0, 6.3, 7.2], "range": [1.4, 1.2, 1.0], "range_without_RPBE": [0.6, 0.6, 0.4]}}, "backward": {"rev-vdW-DF2_zero_point_change_to_the_top_eV": -0.05, "rev-vdW-DF2_prefactor_over_the_top_at_300_°C_per_s": "3.1e+12", "log10_rate_constant_per_s": {"rev-vdW-DF2": [3.7, 5.3, 6.4], "r²SCAN+rVV10": [3.5, 5.1, 6.2], "optB88-vdW": [3.9, 5.4, 6.5], "RPBE": [3.2, 4.8, 6.0], "range": [0.7, 0.6, 0.5], "range_without_RPBE": [0.4, 0.3, 0.3]}}}, "in_rev-vdW-DF2": {"apart": {"RhO(MeCp)*": "Rh to 4 Rh; C to 1 Rh (×5); O to 1 Rh", "RhO*": "Rh to 4 Rh; O to 2 Rh", "(MeCp)*": "C to 1 Rh (×4); C to 2 Rh"}, "along_the_path": {"before": {"eV_against_the_top_on_the_structures_mesh": -0.38, "parting_Rh1–C7_Å": 2.13, "bonded": "Rh to 4 Rh; C to 1 Rh (×4); O to 2 Rh"}, "top": {"eV_against_the_top_on_the_structures_mesh": 0.0, "parting_Rh1–C7_Å": 2.85, "bonded": "Rh to 4 Rh; C to 1 Rh (×2); C to 2 Rh (×2); O to 2 Rh"}, "after": {"eV_against_the_top_on_the_structures_mesh": -0.76, "parting_Rh1–C7_Å": 3.79, "bonded": "Rh to 4 Rh; C to 1 Rh (×5); O to 2 Rh"}}, "at_the_top": {"bonds_to_the_slab_Å": {"Rh1–Rh(s)": [2.51, 2.52, 2.68, 2.69], "C6–Rh(s)": [2.17], "C9–Rh(s)": [2.15], "C11–Rh(s)": [2.24, 2.54], "C13–Rh(s)": [2.24, 2.52], "O15–Rh(s)": [2.0, 2.0]}, "own_bonds_Å": {"C2–C6": 1.5, "C6–C7": 1.45, "C7–C9": 1.44, "C9–C11": 1.46, "C6–C13": 1.47, "C11–C13": 1.48, "Rh1–O15": 1.95}, "bader_charge_e": -0.76, "bader_charges_e": {"Rh1": 0.23, "C2": 0.03, "C6": -0.06, "C7": -0.1, "C9": -0.08, "C11": -0.13, "C13": -0.14, "O15": -0.78}, "work_function_eV": {"clean": 5.37, "with_it": 4.47}, "d_band_centre_of_the_bonded_atoms_when_clean_eV": -1.69, "largest_move_of_a_slab_atom_Å": 0.17, "wavenumbers_cm-1": "85i 81 94 117 130 149 183 197 225 270 327 350 361 389 482 508 540 611 619 725 751 777 843 863 920 943 964 996 1004 1133 1168 1242 1257 1305 1349 1363 1413 1419 2899 2933 2942 2952 2956 2992 3089", "structure_Å": "Rh1 0.00 0.00 1.74; C2 3.30 2.52 2.96; H3 3.94 3.33 2.58; H4 3.49 2.41 4.05; H5 2.25 2.82 2.82; C6 3.58 1.22 2.26; C7 2.76 0.04 2.46; H8 1.86 0.05 3.11; C9 3.54 -1.15 2.22; H10 3.27 -2.12 2.64; C11 4.90 -0.73 1.91; H12 5.77 -1.32 2.26; C13 4.92 0.75 1.91; H14 5.81 1.30 2.27; O15 -1.94 -0.01 1.54; Rh(s) 1.15 -1.40 0.00; Rh(s) 1.15 1.39 0.00; Rh(s) -1.63 -1.41 0.15; Rh(s) -1.63 1.40 0.15; Rh(s) 3.76 1.38 0.11; Rh(s) 3.76 -1.39 0.09; Rh(s) 6.47 -1.38 0.01; Rh(s) 6.47 1.37 0.02"}}, "run_times": ["a search for a fragment's poses with the learned potential PET-MAD (95 atoms): 665 s on 16 vCPUs (AMD EPYC).", "a search for a step's saddles with the learned potential PET-MAD (95 atoms): 1,353 s on 16 vCPUs (AMD EPYC).", "rev-vdW-DF2 search for a saddle and its ends in our DFT code, with the learned potential PET-MAD choosing the steps (95 atoms): 852 s on 16 vCPUs (AMD EPYC).", "rev-vdW-DF2 relaxation of a slab in our DFT code (80 atoms): 67 s on 16 vCPUs (Intel Xeon).", "rev-vdW-DF2 single point on a slab in our DFT code, with a search for lower electronic states, 3 runs (80 to 95 atoms): 36 to 509 s each on 16 vCPUs (AMD EPYC).", "r²SCAN+rVV10 single point on a slab in our DFT code, with a search for lower electronic states, 2 runs (80 to 95 atoms): 157 to 342 s each on 16 vCPUs (AMD EPYC, Intel Xeon).", "optB88-vdW single point on a slab in our DFT code, with a search for lower electronic states, 2 runs (80 to 95 atoms): 60 to 129 s each on 16 vCPUs (AMD EPYC, Intel Xeon).", "RPBE single point on a slab in our DFT code, with a search for lower electronic states, 2 runs (80 to 95 atoms): 84 to 153 s each on 16 vCPUs (Intel Xeon).", "searches for saddles and their ends with a learned potential, and not DFT (95 atoms): 40 s on one shared H100.", "rev-vdW-DF2 force constants of an adsorbate by finite differences in our DFT code, 3 runs (95 atoms): 574 to 2,020 s each on 16 vCPUs (AMD EPYC, Intel Xeon)."]}